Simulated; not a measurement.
{"material": "amorphous SiO₂/largely crystalline HfO₂ with an oxide layer of 75% Ba and 25% Pb", "family": "dipole layers between amorphous silica and largely crystalline hafnia", "design": {"dopant": "Pb", "codopant": "Ba", "share": 75}, "added_cations_1e14_per_cm2": {"Ba": 5.44, "Pb": 1.81}, "method": "Learned potentials made this structure. NEP89 quenched the two films, and PET-MAD relaxed them, and then, with every mass set to 25 u, melted the middle of the stack at 5000 K, held it at 3200 K for 4.5 ps, cooled it to 1400 K in 9 ps and then to 100 K, and relaxed it. r²SCAN at 500 eV (PAW, Γ point, dipole correction) then relaxed it for up to 12 steps, towards 0.12 eV/Å. Atoms tagged 0 stayed where the potentials put them, and those tagged 2 moved as one body. The undoped stacks' and crystalline oxides' values were calculated beforehand in the DFT code, with the same PAW files. A threshold shift is the vacuum step of a blank, which is the same stack with a layer of HfO₂, less this stack's.", "check_against_measurements": "This method missed its check: for six elements, differences between mean shifts were 0.32 V off, where 0.25 was allowed and predicting no change gives 0.44. That supports a large change's direction, and not its size. The other quantities are unchecked. No measured shift was compared for Ba. No measured shift was compared for Pb.", "limits": "There is no silicon channel, gate metal or fixed charge, and the layer was put at the interface by hand. The potentials have no explicit long-range electrostatics. PET-MAD's energies favour large dipoles more than r²SCAN's do, so it probably exaggerates differences between layers. The slab's free faces can set its gap. The melt's height is fixed by an assumed volume for each oxide, which the added thickness mostly repeats.", "note": "This is one small glass. Its step scatters from glass to glass by 0.6 to 1.2 V, depending on the layer, so only the mean of many is a prediction. A state's shares are as the DFT code divides it among the atoms, and another division would give other shares.", "zero_of_the_shifts": "The blank only adds HfO₂ to HfO₂, which should shift nothing, yet its vacuum step lies 0.26 ± 0.05 V from that of the stack with no layer, for an unknown cause. So the zero of these shifts is unsure by about that much, and those from the blank were mostly more negative than the measured ones.", "threshold_shift_of_all_cells_V": {"mean": -1.368, "standard_error": 0.085, "cells": 128, "mean_from_the_stack_with_no_layer": -1.103}, "r2SCAN": {"vacuum_step_hafnia_less_silica_eV": 0.274, "slab_gap_eV": 2.414, "highest_filled_state_shares": {"Si": 0.0, "O": 0.95, "Hf": 0.05, "Ba": 0.0, "Pb": 0.0}, "lowest_empty_state_shares": {"Si": 0.02, "O": 0.33, "Hf": 0.0, "Ba": 0.01, "Pb": 0.64}, "threshold_shift_V": -2.416, "largest_force_left_eV_per_angstrom": 0.062, "dopants": {"Ba": {"effective_coordination_number": 6.18, "oxygen_bond_angstrom": 2.733, "share_of_its_oxygens_on_Si": 0.5, "share_of_its_oxygens_on_Hf": 0.53}, "Pb": {"effective_coordination_number": 2.38, "oxygen_bond_angstrom": 2.276, "share_of_its_oxygens_on_Si": 0.8, "share_of_its_oxygens_on_Hf": 0.0}}, "Si_O_Si_bridges": 44, "oxygens_on_one_Si": 9, "O_O_bonds": 0}, "structure_from_the_learned_potentials": {"cell_angstrom": [10.5, 10.5, 30.0], "elements": "Si Si O O O Si O Si Si O O Si O O Si O O O O O O Si O O Si Si Si Si O O O Si O O O O Si O Si O O O O O Si O O O Si O O Si O Si O O Si O O O Si O Si O O O O O Si O Si O Hf O Hf O O O O O O O O O Hf Hf Hf Hf O O O O O O O Hf Hf Hf O O O O O Hf Hf O O O O Hf O Hf O O O Hf O Hf Hf O Hf O O Hf O O O O Hf Hf Hf O Hf O O O O O Hf O Hf O O O O Ba O O Ba Ba O O Pb O O Pb Ba Ba O Ba", "tags": "1101001110111000010010110100001001100010000000110111110001011111001110111111111111212121212221121122212222212222121221221212122121211121211112221111111111111111", "positions_angstrom": [[2.094, 7.09, 13.991], [5.772, 7.588, 9.683], [6.332, 1.3, 5.364], [4.353, 7.018, 10.188], [5.314, 8.679, 8.572], [4.929, 1.329, 6.218], [5.729, 2.827, 9.83], [7.251, 3.18, 10.3], [0.499, 1.536, 13.116], [9.841, 3.925, 7.092], [7.009, 3.841, 11.82], [8.114, 1.082, 12.077], [1.468, 3.882, 11.478], [1.359, 10.039, 5.611], [8.41, 9.022, 7.559], [3.289, 8.158, 5.791], [5.456, 6.79, 6.588], [10.497, 5.849, 12.083], [3.045, 9.826, 7.804], [9.927, 9.384, 7.13], [3.973, 4.727, 10.719], [8.284, 3.799, 7.553], [3.009, 2.351, 10.03], [9.336, 1.494, 13.045], [10.483, 0.13, 6.256], [10.035, 7.334, 12.623], [7.74, 1.018, 6.139], [6.879, 6.454, 7.282], [4.402, 2.863, 6.298], [0.426, 1.409, 7.126], [0.932, 1.463, 11.481], [3.821, 6.833, 6.57], [3.861, 0.31, 5.528], [5.94, 3.529, 14.339], [9.822, 6.996, 16.319], [8.003, 7.577, 6.954], [0.567, 2.962, 7.518], [3.082, 6.84, 8.049], [1.457, 2.623, 10.464], [7.867, 2.301, 7.125], [8.279, 9.181, 9.151], [9.19, 0.723, 5.385], [6.716, 6.516, 8.901], [3.444, 5.372, 5.944], [4.472, 10.071, 8.577], [1.948, 3.514, 6.943], [6.781, 1.473, 12.917], [3.967, 10.176, 10.099], [2.856, 9.693, 6.174], [3.247, 8.043, 14.533], [8.138, 1.865, 10.652], [3.479, 5.765, 9.441], [6.702, 8.091, 10.903], [8.467, 7.26, 15.419], [8.104, 3.951, 9.145], [0.556, 2.949, 9.136], [3.469, 4.04, 6.894], [1.133, 0.289, 13.892], [7.447, 10.14, 6.921], [0.918, 7.976, 13.196], [6.039, 2.937, 12.883], [4.57, 2.73, 12.172], [1.52, 5.474, 11.584], [8.952, 7.24, 13.792], [3.98, 4.497, 8.399], [5.157, 0.792, 7.752], [1.933, 6.059, 10.111], [8.107, 10.04, 11.739], [4.31, 3.168, 10.583], [7.414, 4.981, 6.857], [8.148, 8.811, 10.727], [9.45, 7.997, 11.252], [7.669, 6.574, 20.466], [0.596, 5.229, 18.851], [5.932, 3.983, 19.469], [9.389, 0.207, 20.324], [7.552, 5.124, 18.889], [5.905, 5.403, 20.87], [7.559, 2.642, 18.911], [9.783, 4.053, 16.85], [2.409, 7.916, 20.999], [9.384, 5.346, 20.596], [2.382, 9.585, 24.627], [4.171, 10.416, 18.882], [2.38, 2.901, 23.101], [4.143, 6.513, 20.505], [5.879, 8.15, 23.107], [9.326, 3.907, 19.172], [4.13, 6.746, 22.621], [4.326, 5.166, 18.863], [9.381, 9.581, 24.632], [7.63, 9.268, 22.814], [2.379, 1.525, 24.574], [9.334, 2.68, 20.878], [1.087, 0.036, 18.631], [4.132, 0.236, 24.199], [0.622, 1.221, 20.392], [0.602, 5.474, 16.853], [2.38, 6.775, 24.577], [0.63, 9.268, 22.811], [0.633, 6.747, 22.62], [5.86, 2.663, 20.979], [0.63, 4.018, 22.809], [5.88, 2.902, 23.102], [7.631, 0.234, 24.2], [2.378, 4.333, 24.628], [7.628, 6.748, 22.621], [7.518, 5.954, 15.474], [4.129, 1.497, 22.618], [7.631, 5.485, 24.2], [0.633, 1.496, 22.616], [9.38, 2.901, 23.101], [9.376, 7.818, 20.884], [5.882, 4.33, 24.631], [4.158, 7.912, 18.981], [4.13, 5.485, 24.202], [7.632, 1.497, 22.617], [7.663, 1.212, 20.414], [0.631, 5.484, 24.199], [9.381, 6.772, 24.574], [2.493, 3.956, 19.138], [4.131, 4.019, 22.813], [4.268, 2.64, 18.888], [9.38, 8.151, 23.105], [2.479, 2.676, 20.857], [4.133, 9.271, 22.81], [9.38, 1.521, 24.57], [7.138, 7.765, 18.89], [2.381, 8.151, 23.104], [4.116, 1.304, 20.509], [0.631, 0.236, 24.197], [2.395, 0.12, 20.813], [2.439, 9.189, 19.359], [0.651, 2.692, 18.985], [5.88, 9.579, 24.636], [2.229, 4.132, 17.068], [9.381, 4.331, 24.629], [2.404, 5.408, 20.571], [5.802, 9.219, 19.513], [5.84, 7.9, 21.053], [0.598, 6.628, 20.457], [5.881, 1.519, 24.569], [7.631, 4.019, 22.811], [5.878, 6.77, 24.576], [3.572, 1.161, 15.466], [5.645, 1.286, 16.855], [5.862, 0.151, 20.925], [1.027, 7.788, 18.842], [3.174, 3.823, 14.443], [8.774, 4.164, 14.287], [7.116, 0.023, 18.705], [2.533, 6.031, 12.744], [3.334, 10.295, 13.749], [7.682, 8.549, 15.941], [0.785, 2.866, 13.98], [2.27, 8.752, 9.992], [5.647, 6.889, 16.773], [9.287, 9.078, 18.163], [1.581, 6.014, 15.092], [1.24, 1.614, 16.542]]}, "structure_after_r2SCAN": {"cell_angstrom": [10.5, 10.5, 30.0], "elements": "Si Si O O O Si O Si Si O O Si O O Si O O O O O O Si O O Si Si Si Si O O O Si O O O O Si O Si O O O O O Si O O O Si O O Si O Si O O Si O O O Si O Si O O O O O Si O Si O Hf O Hf O O O O O O O O O Hf Hf Hf Hf O O O O O O O Hf Hf Hf O O O O O Hf Hf O O O O Hf O Hf O O O Hf O Hf Hf O Hf O O Hf O O O O Hf Hf Hf O Hf O O O O O Hf O Hf O O O O Ba O O Ba Ba O O Pb O O Pb Ba Ba O Ba", "tags": "1101001110111000010010110100001001100010000000110111110001011111001110111111111111212121212221121122212222212222121221221212122121211121211112221111111111111111", "positions_angstrom": [[2.007, 7.115, 13.85], [5.766, 7.59, 9.682], [6.332, 1.3, 5.364], [4.337, 7.039, 10.198], [5.314, 8.679, 8.572], [4.929, 1.329, 6.218], [5.705, 2.847, 9.685], [7.225, 3.071, 10.202], [0.371, 1.486, 12.936], [9.841, 3.925, 7.092], [7.019, 3.614, 11.764], [8.061, 0.952, 11.885], [1.605, 3.803, 11.471], [1.359, 10.039, 5.611], [8.41, 9.022, 7.559], [3.289, 8.158, 5.791], [5.456, 6.79, 6.588], [10.497, 5.674, 11.977], [3.045, 9.826, 7.804], [9.927, 9.384, 7.13], [3.999, 4.739, 10.688], [8.284, 3.799, 7.553], [3.022, 2.345, 9.89], [9.219, 1.602, 12.803], [10.483, 0.13, 6.256], [9.946, 7.149, 12.424], [7.74, 1.018, 6.139], [6.879, 6.454, 7.282], [4.402, 2.863, 6.298], [0.426, 1.409, 7.126], [0.928, 1.396, 11.345], [3.821, 6.833, 6.57], [3.861, 0.31, 5.528], [5.944, 3.166, 14.264], [9.548, 6.802, 15.875], [8.003, 7.577, 6.954], [0.567, 2.962, 7.518], [3.082, 6.84, 8.049], [1.498, 2.591, 10.405], [7.867, 2.301, 7.125], [8.279, 9.181, 9.151], [9.19, 0.723, 5.385], [6.716, 6.516, 8.901], [3.444, 5.372, 5.944], [4.472, 10.071, 8.577], [1.948, 3.514, 6.943], [6.654, 1.184, 12.659], [4.052, 10.252, 10.109], [2.856, 9.693, 6.174], [3.119, 8.147, 14.335], [8.002, 1.655, 10.415], [3.465, 5.784, 9.41], [6.688, 8.109, 10.902], [8.177, 7.129, 15.024], [8.104, 3.951, 9.145], [0.556, 2.949, 9.136], [3.469, 4.04, 6.894], [0.862, 0.16, 13.679], [7.447, 10.14, 6.921], [0.75, 7.878, 13.072], [6.003, 2.689, 12.766], [4.543, 2.648, 12.028], [1.538, 5.399, 11.502], [8.716, 7.046, 13.419], [3.98, 4.497, 8.399], [5.157, 0.792, 7.752], [1.908, 5.989, 10.035], [8.362, 9.907, 11.72], [4.308, 3.178, 10.466], [7.414, 4.981, 6.857], [8.183, 8.708, 10.684], [9.449, 7.766, 11.006], [7.488, 6.362, 19.935], [0.478, 4.857, 18.592], [5.77, 3.772, 18.943], [9.19, -0.027, 19.814], [7.389, 4.903, 18.403], [5.736, 5.183, 20.352], [7.386, 2.411, 18.352], [9.644, 4.074, 16.587], [2.164, 7.712, 20.417], [9.173, 5.14, 20.128], [2.213, 9.375, 24.09], [3.974, 10.172, 18.328], [2.211, 2.691, 22.564], [4.002, 6.292, 19.985], [5.71, 7.94, 22.57], [9.152, 3.703, 18.675], [3.961, 6.537, 22.084], [4.168, 4.952, 18.343], [9.213, 9.371, 24.094], [7.461, 9.059, 22.277], [2.21, 1.315, 24.037], [9.156, 2.437, 20.361], [0.86, -0.311, 18.108], [3.963, 0.026, 23.662], [0.427, 0.957, 19.9], [0.514, 5.57, 16.679], [2.212, 6.566, 24.039], [0.462, 9.058, 22.274], [0.464, 6.538, 22.083], [5.702, 2.444, 20.437], [0.461, 3.809, 22.271], [5.711, 2.692, 22.564], [7.462, 0.024, 23.663], [2.209, 4.124, 24.091], [7.46, 6.539, 22.084], [7.18, 5.862, 15.075], [3.96, 1.288, 22.08], [7.462, 5.275, 23.663], [0.464, 1.287, 22.078], [9.212, 2.691, 22.564], [9.244, 7.612, 20.295], [5.713, 4.12, 24.093], [3.985, 7.681, 18.442], [3.961, 5.275, 23.665], [7.463, 1.287, 22.08], [7.483, 1.008, 19.892], [0.462, 5.274, 23.662], [9.212, 6.562, 24.037], [2.336, 3.743, 18.714], [3.962, 3.809, 22.276], [4.103, 2.406, 18.355], [9.212, 7.941, 22.568], [2.319, 2.437, 20.357], [3.965, 9.061, 22.273], [9.212, 1.311, 24.033], [6.931, 7.536, 18.348], [2.213, 7.942, 22.567], [3.941, 1.073, 19.975], [0.462, 0.026, 23.66], [2.233, -0.123, 20.239], [2.272, 8.941, 18.788], [0.494, 2.377, 18.485], [5.711, 9.369, 24.098], [2.03, 4.046, 16.679], [9.212, 4.122, 24.091], [2.311, 5.188, 20.145], [5.626, 9.008, 18.976], [5.667, 7.693, 20.513], [0.42, 6.367, 19.988], [5.713, 1.309, 24.031], [7.462, 3.809, 22.274], [5.709, 6.56, 24.039], [3.47, 1.082, 14.962], [5.636, 1.102, 16.344], [5.678, -0.069, 20.385], [0.921, 7.284, 18.104], [3.094, 3.762, 14.288], [8.716, 4.093, 14.192], [6.943, -0.189, 18.181], [2.512, 6.068, 12.632], [3.088, 10.254, 13.355], [7.449, 8.474, 15.46], [0.735, 2.777, 13.813], [2.408, 8.838, 10.345], [5.255, 6.769, 16.262], [9.09, 8.868, 17.683], [1.61, 6.074, 14.998], [1.121, 1.424, 16.19]]}, "run_times": ["melt and quench of 2 cells with the learned potential PET-MAD, 64 runs (160 atoms): 2,989 to 5,808 s each on 4 vCPUs (AMD EPYC, Intel Xeon).", "r²SCAN relaxation, 128 runs (160 atoms): 133 to 1,210 s each on 16 vCPUs (AMD EPYC, Intel Xeon).", "HSE06 single point, 4 runs (160 atoms): 426 to 1,100 s each on 16 vCPUs (AMD EPYC, Intel Xeon)."]}